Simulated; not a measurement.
{"formula": "AgSc5S8", "space_group": "F-43m", "property": "electronic permittivity and Born charges", "method": {"name": "HSE06 perturbation theory, with the ions held, on the structure from r²SCAN", "program": "dft", "known_error": "In our tests of HSE06 on 19 crystals without moments, the electronic permittivity was typically 2% from the measured one, and at worst 35% too low."}, "notes": ["The indices and the reflectance, at normal incidence, hold well below the gap and above the vibrations, and the polarisability is by Clausius and Mossotti's relation.", "Tensors have x along a and y in the plane of a and b, and a Born tensor is that of the atom at its site's listed position, with a row for each direction of the field. An element's sites are numbered in the structure's order.", "The structure's stability wasn't tested in HSE06.", "The remaining notes are on the crystal's structure and ground state.", "r²SCAN puts Cu's and Ag's filled d levels too high, so such a compound's gap is typically 0.6 to 1.1 eV too narrow, and can close."], "caution": "Some of these results are doubtful; see the notes after them.", "structure": {"cell": {"a": 10.731}, "sites": [["Ag", "4a", 0, 0, 0], ["Sc", "4c", 0.25, 0.25, 0.25], ["Sc", "16e", 0.6299, 0.6299, 0.6299], ["S", "16e", 0.3828, 0.3828, 0.3828], ["S", "16e", 0.8654, 0.8654, 0.8654]], "relaxed_in": "r²SCAN", "starting_structure": "a calculated one from the Alexandria database"}, "values": {"electronic_permittivity": 5.98, "refractive_index": 2.45, "principal_refractive_indices": [2.446, 2.446, 2.446], "birefringence": 0.0, "reflectance_below_the_gap": 0.176, "electronic_polarisability_Å3_per_formula_unit": 46.0, "electronic_permittivity_tensor": [[5.98, 0, 0], [0, 5.98, 0], [0, 0, 5.98]], "born_charges_e": [{"site": "Ag", "mean": 1.09}, {"site": "Sc1", "mean": 3.54}, {"site": "Sc2", "mean": 3.55, "tensor": [[3.55, 0.49, 0.49], [0.49, 3.55, 0.49], [0.49, 0.49, 3.55]]}, {"site": "S1", "mean": -2.5, "tensor": [[-2.5, -0.38, -0.38], [-0.38, -2.5, -0.38], [-0.38, -0.38, -2.5]]}, {"site": "S2", "mean": -2.21, "tensor": [[-2.21, 0.1, 0.1], [0.1, -2.21, 0.1], [0.1, 0.1, -2.21]]}]}, "ground_state": {"method": "r²SCAN", "program": "dft", "energy_above_hull_meV_per_atom": 31, "magnetic_order": "none"}, "notes_on_the_results": {"notes": ["Those differ slightly, which adds to the error of any difference between the runs, and can by itself fail a check.", "The field's k-mesh was a little too coarse. So HSE06's response is corrected by two thirds of the change that r²SCAN shows from that mesh to a converged one, since HSE06's electronic permittivity changed by about that share in our tests. Uncorrected, the mean electronic permittivity is 5.84."]}, "run_times": {"this_property": ["HSE06 single point (14 atoms, 16 k-points): 23 s on 16 vCPUs (Intel Xeon).", "HSE06 DFPT permittivity and Born charges with their ground state (14 atoms, 16 k-points): 2.7 min on 16 vCPUs (Intel Xeon).", "r²SCAN DFPT permittivity and Born charges with their ground state (14 atoms, 16 k-points): 2.6 min on 4 vCPUs (Intel Xeon).", "r²SCAN DFPT permittivity and Born charges with their ground state (14 atoms, 4×4×4 k-mesh, further k-points of its own for the field's response): 14 s on 16 vCPUs (AMD EPYC).", "Together these used 64 vCPU-minutes."]}}